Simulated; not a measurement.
{"material": "amorphous Si₈₆C₁₄ at 2.503 g/cm³", "nominal_atomic_percent": {"C": 14.0, "Si": 86.0}, "how_its_cells_were_made": "Learned potentials (NEPs) cooled 6 melts of about 100 atoms (starting temperature 2900 to 3200 K) at 6.4 to 28 K/ps, at the stated density. Of several coolings of each, the amorphous one of lowest energy was annealed by the learned potential PET-MAD. The amorphous ones were 1 from NEP89 and 5 from the NEP fitted to PBEsol. VASP, in r²SCAN+rVV10 without spin, then relaxed each glass's atoms at 0 K. Springs hindered gas molecules from forming while it was hot. The density is an input. So fast a quench leaves far more dangling bonds than a real film has, and the composition may really crystallise or unmix.", "cell": "Number 6 of 6. One cell's values scatter about the glass's.", "atoms_in_the_cell": {"C": 14, "Si": 86}, "structure": {"method": "A learned potential's quench, last relaxed in r²SCAN+rVV10 by our DFT code.", "cubic_cell_side_angstrom": 11.967, "positions_angstrom": {"C": [[3.22, 4.59, 7.45], [1.38, 10.21, 9.29], [1.58, 0.29, 6.95], [0.45, 2.49, 4.7], [2.01, 9.49, 6.0], [6.12, 3.5, 6.68], [1.9, 11.59, 4.1], [3.86, 9.14, 3.42], [4.79, 11.3, 5.44], [0.84, 2.77, 8.57], [6.91, 0.32, 7.39], [4.07, 1.59, 7.93], [3.58, 2.27, 5.08], [4.2, 10.47, 8.22]], "Si": [[11.49, 10.35, 8.87], [2.25, 11.96, 2.27], [0.82, 4.28, 5.27], [0.49, 6.58, 8.16], [3.31, 6.05, 6.21], [8.7, 7.37, 9.22], [6.81, 3.6, 8.44], [3.46, 5.34, 9.19], [8.64, 6.21, 5.63], [11.95, 5.04, 1.89], [8.8, 6.1, 3.32], [11.63, 11.93, 7.15], [10.42, 1.41, 1.78], [2.76, 7.64, 2.83], [7.0, 5.23, 11.51], [4.3, 11.0, 10.11], [7.96, 10.8, 6.6], [2.11, 11.78, 10.2], [8.48, 9.19, 1.93], [5.26, 8.87, 7.98], [9.21, 7.58, 11.52], [6.88, 1.8, 6.08], [1.85, 5.41, 0.48], [5.28, 7.23, 6.15], [5.03, 1.04, 4.64], [10.3, 10.8, 5.48], [11.66, 6.99, 5.28], [5.91, 4.58, 3.48], [1.88, 1.17, 5.22], [0.23, 2.74, 2.78], [8.88, 3.86, 11.4], [10.03, 5.31, 8.51], [5.17, 2.18, 9.39], [9.47, 0.12, 3.59], [1.66, 8.9, 10.71], [2.45, 2.3, 1.97], [6.43, 10.34, 4.89], [6.85, 5.82, 9.26], [8.43, 2.51, 1.25], [3.89, 6.17, 1.26], [6.22, 1.79, 0.75], [11.05, 2.12, 7.95], [0.58, 8.65, 2.63], [6.05, 0.52, 10.7], [10.69, 8.21, 8.24], [8.11, 3.79, 3.16], [3.77, 9.45, 11.74], [4.99, 11.89, 7.27], [4.07, 3.69, 10.7], [2.16, 1.36, 8.37], [4.93, 7.08, 9.4], [1.67, 7.67, 6.37], [10.58, 5.09, 6.24], [9.83, 9.77, 0.08], [7.65, 11.71, 9.17], [2.51, 5.52, 4.1], [3.27, 10.34, 4.79], [1.33, 4.32, 7.56], [11.06, 6.84, 3.04], [0.96, 11.75, 0.28], [5.49, 8.36, 4.11], [0.33, 2.96, 10.42], [8.77, 2.11, 4.69], [10.32, 5.55, 0.19], [0.67, 10.18, 4.64], [5.31, 4.08, 0.65], [7.46, 11.07, 2.9], [11.57, 5.21, 10.28], [2.29, 10.51, 7.59], [7.08, 7.45, 0.62], [3.7, 3.52, 3.6], [0.17, 9.57, 0.47], [10.79, 2.71, 5.7], [6.5, 5.14, 5.75], [9.86, 11.4, 10.27], [9.12, 3.21, 9.05], [7.49, 9.42, 8.52], [6.58, 6.76, 2.77], [4.0, 10.43, 1.92], [11.13, 1.07, 11.49], [1.66, 6.51, 10.3], [4.21, 3.06, 6.76], [2.16, 3.17, 11.81], [9.88, 8.34, 6.02], [4.97, 7.53, 11.66], [5.54, 0.31, 2.4]]}}, "density": {"method": "It's an input.", "g_per_cm3": 2.5}, "pressure": {"method": "The static pressure at that density, in r²SCAN+rVV10 by our DFT code.", "known_error": "It was within 1.5 GPa of VASP's in 19 films. It depends on the quench, and isn't a prediction of a deposited film's stress.", "gpa": -2.2}, "thermal_conductivity": {"method": "Calculated by the harmonic theory of Allen and Feldman, in r²SCAN+rVV10 without spin, by our plane-wave PAW DFT code. That relaxed the cell's atoms again at its volume, to 0.003 eV/Å, and found its force constants by perturbation theory, at 500 eV and the k-point (¼, ¼, ¼). They were interpolated to 4×4×4 wavevectors. The long-ranged forces of the Born charges are left out in this cell, where the filled and empty levels at that k-point, which may be a defect's, lie within 0.5 eV, and the levels there are smeared by 0.05 eV. A mode's diffusivity sums its couplings to the others by the heat flux, and we gave that sum's delta function a Gaussian's standard deviation of 1.2 meV, which is four spacings of the lower half of the modes. The modes have Bose–Einstein statistics, and the structure is frozen at every temperature. Anharmonicity, the long free paths of sound waves, any electrons' heat and a film's interfaces are left out.", "known_error": "It failed its check, and can read far too low. For 17 films of silicon nitride, silicon and carbon at room temperature, it gave a median 0.7 of the measured value, and 0.4 to 1.0 for eight in ten. It told them apart no better than one constant does. Hydrogenated silicon came out at a third of the measured value, and a bulk diamond-like carbon at under a tenth. Three carbon films read 0.8 to 1.5 at room temperature, and 0.4 to 0.9 at 100 K.", "cautions": ["Some of these results are doubtful; see the notes after them."], "at_300_k_w_per_m_k": 0.797, "along_x_y_and_z_at_300_k_w_per_m_k": [0.777, 0.849, 0.764], "by_temperature_w_per_m_k": {"100 K": 0.439, "150 K": 0.602, "200 K": 0.7, "250 K": 0.759, "300 K": 0.797, "400 K": 0.839, "500 K": 0.86, "600 K": 0.872}, "notes_on_the_results": {"cautions": ["In this cell, halving or doubling the Gaussian changes the value at 300 K by 12%.", "In this cell, halving or doubling the Gaussian changes the value at 100 K by 20%."]}}, "run_times": ["r²SCAN+rVV10 relaxation, perturbation theory and Allen–Feldman sums in our DFT code (100 atoms): 619 s on 16 vCPUs (AMD EPYC)."]}